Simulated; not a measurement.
{"formula": "La2Sn5", "space_group": "Cmmm", "property": "core-level shift in X-ray photoemission", "of": {"line": "Sn 3d", "reference": "white tin, in space group 141"}, "method": {"name": "r²SCAN without spin–orbit coupling, with a core electron lifted to the Fermi level on one atom in a supercell of 126 atoms, and the valence electrons relaxed (ΔSCF). Our own script subtracts the reference crystal's result", "program": "VASP 6.6.1", "known_error": "In our tests on 43 lines of metals it missed the measured shifts by 0.3 eV on average, and Pd's and Pt's in intermetallics were about 0.6 too high."}, "notes": ["The sites of Sn are numbered as the structure lists them, and a value without a site is the mean over its atoms.", "A positive shift is a higher binding energy than the reference's. The initial-state part is from the level's depth in the ground state, and the screening part is positive where the hole is screened less well than in the reference. Satellites, vibrations and surfaces are left out.", "The level's depth is from the crystal's own cell, and the screening part from two runs of the supercell with the same settings, with the hole and without. There the hole's atom is a species of its own, and the others may have softer PAW files.", "The reference was calculated at its measured structure."], "caution": "The crystal's structure or ground state is in some doubt; see the notes after the results.", "structure": {"cell": {"a": 4.64, "b": 36.477, "c": 4.716}, "sites": [["La", "4i", 0, 0.2985, 0], ["La", "4i", 0, 0.4326, 0], ["Sn", "2a", 0, 0, 0], ["Sn", "2c", 0.5, 0, 0.5], ["Sn", "4i", 0, 0.1358, 0], ["Sn", "4j", 0, 0.0729, 0.5], ["Sn", "4j", 0, 0.2234, 0.5], ["Sn", "4j", 0, 0.3638, 0.5]], "relaxed_in": "r²SCAN", "starting_structure": "a measured one from the Crystallography Open Database"}, "values": {"binding_energy_from_the_fermi_level_eV": 484.76, "binding_energy_shift_eV": -0.14, "initial_state_part_eV": -0.16, "screening_part_eV": 0.02, "binding_energy_from_the_fermi_level_by_site_eV": {"Sn1": 484.78, "Sn2": 484.8, "Sn3": 484.78, "Sn4": 484.9, "Sn5": 484.54, "Sn6": 484.79}, "binding_energy_shift_by_site_eV": {"Sn1": -0.12, "Sn2": -0.1, "Sn3": -0.12, "Sn4": 0.0, "Sn5": -0.36, "Sn6": -0.11}, "initial_state_part_by_site_eV": {"Sn1": -0.1, "Sn2": -0.09, "Sn3": -0.13, "Sn4": -0.05, "Sn5": -0.43, "Sn6": -0.11}, "screening_part_by_site_eV": {"Sn1": -0.02, "Sn2": -0.01, "Sn3": 0.01, "Sn4": 0.05, "Sn5": 0.07, "Sn6": 0.0}, "counted_from": "the Fermi level", "reference_counted_from": "the Fermi level"}, "ground_state": {"method": "r²SCAN", "program": "our DFT code", "energy_above_hull_meV_per_atom": 0, "magnetic_order": "none"}, "notes_on_the_results": {"notes": ["The remaining notes are on the crystal's structure and ground state.", "Learned potentials relaxed some other structures of this formula and put them higher, and DFT didn't calculate them, so one may still be lower."]}, "run_times": {"this_property": ["VASP, r²SCAN ground state with its core levels, 2 runs: 51 s (2 atoms, 4,320 k-points) and 13 min (14 atoms, 432 k-points) on 16 vCPUs (AMD EPYC).", "VASP, r²SCAN ΔSCF core-level binding energy from a ground state and a core-hole run, 7 runs: from 2.8 min (32 atoms, 3×3×3 k-mesh) to 9.1 h (126 atoms, 15 k-points) on 16 vCPUs, summing to 29 h.", "Together these used 462 vCPU-hours.", "Its runs, timed or not, include those on its reference."]}}